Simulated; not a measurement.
{"formula": "C9H4S4", "space_group": "C2/c", "property": "relaxed structure and formation energy", "method": {"name": "r²SCAN+rVV10", "program": "dft", "known_error": "On molecular and organic crystals with hydrogen in our tests, none with a Hubbard U, it put 14 formation energies 0.1 eV per atom below their measured enthalpies, and made volumes 5% too small, on average. Its competing phases and elements may have used any of our builds. Put on one zero, their energies agreed within 0.13 meV per atom in nine of ten, but about one magnetic run in fifty ended in another state."}, "notes": ["The hull is built from a list of measured and predicted phases of these elements, in the same method. Most of those were relaxed by a learned potential and then loosely by DFT, which in a few left the potential's cell as it was.", "The formation energy leaves out zero-point energy, which matters with so much hydrogen.", "The cohesive energy is relative to free atoms, and not to free molecules.", "An organic compound can lie far above the hull and still keep, since its bonds change only over high barriers.", "The groups are judged by their atoms' distances, and leave out bonds to metals.", "A label such as C1 counts that element's sites, in the structure's order.", "The formation energy is relative to graphite, H₂ molecules and orthorhombic S₈.", "Our list of phases has no other structure of this formula, so none was compared.", "In a crystal of molecules, the gap in r²SCAN+rVV10 was typically 35 to 45% narrower than by G₀W₀ in our tests."], "structure": {"cell": {"a": 22.741, "b": 3.93, "c": 20.86, "beta": 104.09}, "sites": [["C", "8f", 0.0338, 0.1541, 0.4414], ["C", "8f", 0.0414, -0.0099, 0.3853], ["C", "8f", 0.0833, 0.2179, 0.4947], ["C", "8f", 0.0995, 0.1123, 0.8821], ["C", "8f", 0.1196, 0.2847, 0.8309], ["C", "8f", 0.1416, 0.1245, 0.4923], ["C", "8f", 0.1433, 0.4182, 0.2283], ["C", "8f", 0.1494, 0.04, 0.9359], ["C", "8f", 0.1811, 0.3346, 0.8455], ["H", "8f", 0.0112, 0.2323, 0.0562], ["H", "8f", 0.0026, 0.0596, 0.8444], ["H", "8f", 0.0767, 0.3436, 0.5387], ["H", "8f", 0.1798, 0.18, 0.5334], ["S", "8f", 0.0807, 0.4338, 0.7543], ["S", "8f", 0.1388, 0.25, 0.1548], ["S", "8f", 0.2115, 0.4679, 0.2877], ["S", "8f", 0.2183, 0.1766, 0.9217]], "relaxed_in": "r²SCAN+rVV10", "before_relaxation": {"source": "a measured one from the Crystallography Open Database", "space_group": "C2/c", "cell": {"a": 23.144, "b": 4.036, "c": 20.956, "beta": 103.89}, "sites": [["C", "8f", 0.0364, 0.156, 0.4408], ["C", "8f", 0.043, 0.001, 0.3849], ["C", "8f", 0.0844, 0.22, 0.4924], ["C", "8f", 0.1001, 0.102, 0.8819], ["C", "8f", 0.1208, 0.276, 0.8305], ["C", "8f", 0.1411, 0.132, 0.4903], ["C", "8f", 0.1425, 0.434, 0.2282], ["C", "8f", 0.149, 0.03, 0.9343], ["C", "8f", 0.1796, 0.323, 0.8441], ["H", "8f", 0.0022, 0.2213, 0.0558], ["H", "8f", 0.0098, 0.0331, 0.8491], ["H", "8f", 0.0781, 0.3263, 0.5306], ["H", "8f", 0.1741, 0.1798, 0.5259], ["S", "8f", 0.0811, 0.4228, 0.7545], ["S", "8f", 0.1377, 0.2608, 0.1563], ["S", "8f", 0.2095, 0.4803, 0.2867], ["S", "8f", 0.2166, 0.1682, 0.92]]}}, "values": {"formation_energy_eV_per_atom": 0.13, "energy_above_hull_meV_per_atom": 206, "cohesive_energy_eV_per_atom": 5.23, "band_gap_eV": 2.11, "gap_is_direct": true, "least_direct_gap_eV": 2.11, "density_g_per_cm3": 1.77, "volume_Å3_per_atom": 13.29, "magnetic_order": "none", "covalent_groups_of_non_metals_per_formula_unit": {"C9H4S4": 1}, "dimensions_of_bonding": 0, "is_polar": false, "nearest_neighbours_Å": {"C–H": 1.08, "C–C": 1.37, "C–S": 1.65}, "neighbours": {"C1, C2, C3 and C6": "1 H at 1.08 Å and 2 C at 1.38 to 1.40 Å (C–C–C 118 to 121°)", "C4": "3 C (1 at 1.40, 1 at 1.42 and 1 at 1.43 Å)", "C5 and C8": "2 C at 1.37 to 1.43 Å (113 to 121° apart) and 1 S at 1.73 to 1.75 Å", "C7": "3 S (1 at 1.65 and 2 at 1.74 Å)", "C9": "1 C at 1.37 Å and 2 S at 1.71 and 1.72 Å", "H1, H2, H3 and H4": "1 C at 1.08 Å", "S1, S3 and S4": "2 C at 1.71 to 1.75 Å (90 to 97° apart)", "S2": "1 C at 1.65 Å"}, "lowest_mixture_of_other_formulas": [{"formula": "C", "share_of_atoms": 0.471}, {"formula": "CH4", "space_group": "I-43m", "share_of_atoms": 0.294, "formation_energy_eV_per_atom": -0.258, "structure_is_from": "the Materials Project"}, {"formula": "S", "share_of_atoms": 0.235}], "energy_above_that_mixture_meV_per_atom": 206}, "measured": ["Measured at 296 K: a = 23.144 Å, b = 4.036 Å, c = 20.956 Å and β = 103.89° (Parvez et al., Acta Crystallographica C, 1996; COD 2004978). The relaxed volume is 4.8% smaller. In the measured cell, the relaxed fractional coordinates put every atom but H within 0.07 Å of its measured place, and every H within 0.22 Å. A measured place of H is often rough, above all where it was found with X-rays, which hardly see H and put it too near the atom that it is bonded to. One C atom's nearest C in the measured crystal lies at 1.34 Å, and in the relaxed one those two lie 1.37 Å apart. Either the calculation or the measurement may be at fault, since published coordinates are often much less sure than the cell."], "notes_on_the_results": {"notes": ["DFT reaches this structure both by itself and after a learned potential has taken the relaxation's first steps. No distortion of lower symmetry was looked for, except any that an order of spins or orbitals brings, so the crystal may be unstable against one.", "The strongest bonds, judged by their lengths, form separate C₉H₄S₄ groups, and the shortest contact between those is H–H at 2.32 Å. Between atoms other than H it is S–S at 3.28 Å.", "No moments survive from a start with parallel spins.", "The band gap is direct, at a point near k = (0, 0.51, 0). The conduction bands are as low at the zone-boundary point k = (0.5, 0.5, 0), to within 0.01 eV. Here k is in the reciprocal axes of the conventional cell."]}, "run_times": {"relaxation_and_ground_state": ["The learned potential PET-MAD, first guess at the structure, which DFT may not use (68 atoms): 37 s on 4 vCPUs (AMD EPYC).", "r²SCAN+rVV10 single point, 2 runs (68 atoms, 12 k-points, spin-polarised): 12 to 16 s each on 16 vCPUs (AMD EPYC).", "r²SCAN+rVV10 relaxation, 4 runs (68 atoms): from 11 s (12 k-points, 5 steps) to 29 s (60 k-points, 2 steps) on 16 vCPUs, summing to 82 s.", "r²SCAN+rVV10 single point with band energies, 2 runs (68 atoms, 12 k-points): 9 s (bands at 18 k-points) and 15 s (bands at 47 k-points) on 16 vCPUs (AMD EPYC).", "Together these used 38 vCPU-minutes."]}}